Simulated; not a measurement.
{"formula": "Sc3Ag2In3", "space_group": "P-62m", "property": "electric field gradients and quadrupole couplings", "method": {"name": "r²SCAN", "program": "dft", "known_error": "In our tests on 74 crystals, 83 quadrupole couplings of various elements lay typically 10% from the measured ones, and within 25% four times in five, though small ones can be far off."}, "notes": ["The gradients are for atoms at rest. Vzz is the tensor's principal value of largest size. A coupling is the size of eQVzz/h, for the isotope's tabulated quadrupole moment Q (Stone, IAEA, INDC(NDS)-0833, 2021).", "Spin–orbit coupling is left out, which can move the gradients at and beside In. In our tests it moved some heavy elements' by next to nothing, and Bi's in Bi₂Se₃ by over half."], "caution": "Some of these results are doubtful; see the notes after them.", "structure": {"cell": {"a": 7.523, "c": 3.49}, "sites": [["Sc", "3f", 0.4052, 0, 0], ["Ag", "2d", "1/3", "2/3", 0.5], ["In", "3g", 0.7613, 0, 0.5]], "relaxed_in": "r²SCAN", "starting_structure": "a calculated one from the Alexandria database"}, "values": {"sites": {"Sc": {"Vzz_1e21_V_per_m2": 1.86, "asymmetry": 0.7, "isotope": "45Sc", "quadrupole_coupling_size_MHz": 9.87, "highest_NQR_line_MHz": 2.0}, "Ag": {"Vzz_1e21_V_per_m2": 1.48, "asymmetry": 0.0}, "In": {"Vzz_1e21_V_per_m2": -9.43, "asymmetry": 0.1, "Vzz_axis": "at right angles to c", "isotope": "115In", "quadrupole_coupling_size_MHz": 176, "highest_NQR_line_MHz": 29.3}}}, "ground_state": {"method": "r²SCAN", "program": "dft", "energy_above_hull_meV_per_atom": 37, "magnetic_order": "none"}, "notes_on_the_results": {"notes": ["Among the atoms of In, Vzz lies along 3 different directions.", "By Löwdin's projections, In's p orbital along the axis of Vzz holds 0.99 electrons, and the two across it 0.79 each on average. These counts move charge from anions to cations, so they compare only between sites with like neighbours, and to about 0.03 electron. In our tests such counts followed large changes of a gradient, but not always those of about 10%.", "At Sc and Ag, a coarser mesh of k-points may change the gradient by up to a quarter, or by 0.04 × 10²¹ V/m² where it is small."]}, "run_times": {"this_property": ["r²SCAN single point with electric field gradients (8 atoms, 2,783 k-points): 18 s on 16 vCPUs (AMD EPYC).", "r²SCAN single point with electric field gradients (8 atoms, 1,458 k-points): 36 s on 4 vCPUs (AMD EPYC).", "r²SCAN single point (8 atoms, 686 k-points): 18 s on 4 vCPUs (AMD EPYC).", "Together these used 8.4 vCPU-minutes."]}}